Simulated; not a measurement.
{"formula": "CrN", "space_group": "Immm", "property": "magnetic ground state among collinear orders", "method": {"name": "r²SCAN", "program": "dft", "known_error": "On insulators without a U in our tests, it told rightly whether a magnet has a net moment or is an antiferromagnet in 124 of 135, missed measured ordered moments by 0.4 μB on average, and gave an order to 9 of 22 that really have none. Its competing phases and elements may have used one too. Put on one zero, their energies agreed within 0.13 meV per atom in nine of ten, but about one magnetic run in fifty ended in another state."}, "notes": ["The moments are spins alone, and a site's is that within a sphere whose radius is about 0.4 of its atom's shortest bond."], "caution": "Some of these results are doubtful; see the notes after them.", "values": {"magnetic_order": "antiferromagnetic", "kind_of_order_is_decided_in_this_method": true, "net_moment_μB_per_formula_unit": 0.0, "site_moments_μB": {"Cr": [2.33, -2.33]}, "list_of_orders": [{"order": "spins opposed in 7/12 of the Cr–Cr pairs at 2.96 Å and 2/3 at 4.18 Å", "energy_meV_per_magnetic_atom": -211}, {"order": "spins opposed in 2/3 of the Cr–Cr pairs at 2.96 Å and 1/3 at 4.18 Å", "energy_meV_per_magnetic_atom": -210}, {"order": "spins opposed in half of the Cr–Cr pairs at 2.96 Å and all at 4.18 Å", "energy_meV_per_magnetic_atom": -202}, {"order": "spins opposed in half of the Cr–Cr pairs at 2.96 Å and 5/6 at 4.18 Å", "energy_meV_per_magnetic_atom": -197}, {"order": "the ground state's order (spins opposed in half of the Cr–Cr pairs at 2.96 Å and 2/3 at 4.18 Å)", "energy_meV_per_magnetic_atom": -191}, {"order": "parallel spins", "energy_meV_per_magnetic_atom": 0}]}, "structure": {"cell": {"a": 2.881, "b": 2.978, "c": 4.138}, "sites": [["Cr", "2a", 0, 0, 0], ["N", "2c", 0.5, 0.5, 0]], "relaxed_in": "r²SCAN", "starting_structure": "a calculated one from the Materials Project"}, "measured": ["The measured magnetic order is antiferromagnetic, in alternating double ferromagnetic sheets, with an orthorhombic distortion, by neutron diffraction (Corliss et al., Physical Review, 1960).", "The measured ordered moment of its Cr atoms is 2.4 μB, in the orthorhombic phase below the Néel point, by neutron diffraction (Corliss et al., Physical Review, 1960).", "A real order can be non-collinear, or repeat over a longer distance than any of the few arrangements that are calculated.", "An ordered moment that is measured by neutrons includes the orbital part, and in an antiferromagnet is lowered by zero-point fluctuations of the spins, while a calculated one is the spin within a sphere."], "ground_state": {"method": "r²SCAN", "program": "dft", "energy_above_hull_meV_per_atom": 0}, "notes_on_the_results": {"notes": ["By their coarse meshes of k-points, the list's energies can be several meV off.", "The crystal's structure is within 0.1 Å of space group Fm-3m.", "The crystal's relaxation began in space group Pmmn with 4 atoms in the primitive cell, and ended within 0.03 Å of the higher symmetry of space group Immm.", "Spins are opposed in all of the Cr–Cr pairs at 2.88 Å and in half at 2.93 Å. The spins form (100) layers 1.4 Å apart, two up and two down. The pairs that N bridges at over 140° are Cr–N–Cr at 4.14 Å (180°), 2/3 opposed.", "This is the lowest state found from 13 collinear starts. The list's distances and energies, per Cr, are from rougher runs with fewer k-points, on the structure relaxed from parallel spins. With the two compared states relaxed and with the full k-points, this state lies 249 meV per Cr below parallel spins. The order that is lowest in the list ends 20 meV per Cr above this one. The list leaves out further states, from −196 up.", "In its magnetic order, a distortion shifts atoms by up to 0.08 Å, which is averaged out in the structure that is given.", "Calculated moments can open a gap as narrow as this crystal's in one that is really a metal, as r²SCAN's do in TaSe₂, though a real gap may also be wider."]}}